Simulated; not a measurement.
{"formula": "HfTe", "space_group": "Pnma", "property": "electric field gradients and quadrupole couplings", "method": {"name": "r²SCAN", "program": "dft", "known_error": "In our tests on 74 crystals, 83 quadrupole couplings of various elements lay typically 10% from the measured ones, and within 25% four times in five, though small ones can be far off."}, "notes": ["The gradients are for atoms at rest. Vzz is the tensor's principal value of largest size. A coupling is the size of eQVzz/h, for the isotope's tabulated quadrupole moment Q (Stone, IAEA, INDC(NDS)-0833, 2021).", "Spin–orbit coupling is left out, which can move the gradients at and beside Hf and Te. In our tests it moved some heavy elements' by next to nothing, and Bi's in Bi₂Se₃ by over half."], "caution": "Some of these results are doubtful; see the notes after them.", "structure": {"cell": {"a": 7.478, "b": 3.72, "c": 6.883}, "sites": [["Hf", "4c", 0.0089, 0.25, 0.1837], ["Te", "4c", 0.2049, 0.25, 0.5734]], "relaxed_in": "r²SCAN", "starting_structure": "a calculated one from the Alexandria database"}, "values": {"sites": {"Hf": {"Vzz_1e21_V_per_m2": -6.23, "asymmetry": 0.87, "Vzz_axis": "at 60° to its shortest bond (to Te)", "isotope": "177Hf", "quadrupole_coupling_size_MHz": 508, "highest_NQR_line_MHz": 100.0}, "Te": {"Vzz_1e21_V_per_m2": 5.86, "asymmetry": 0.61}}}, "ground_state": {"method": "r²SCAN", "program": "dft", "energy_above_hull_meV_per_atom": 54, "magnetic_order": "none"}, "notes_on_the_results": {"notes": ["At Te, a coarser mesh of k-points may change the gradient by up to a quarter, or by 0.04 × 10²¹ V/m² where it is small.", "Where the asymmetry is near 1, Vzz's sign and axis say little.", "The remaining notes are on the crystal's structure and ground state.", "Another structure of this formula, one from Alexandria in space group P4/nmm, lies 27 meV per atom below the crystal."]}, "run_times": {"this_property": ["r²SCAN single point with electric field gradients, 2 runs (8 atoms): 16 s (980 k-points) and 39 s (2,048 k-points) on 16 vCPUs (AMD EPYC)."]}}